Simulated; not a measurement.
{"formula": "Bi3InMo2O12", "space_group": "C2/c", "property": "point defect", "of": {"defect": "V on In's site"}, "method": {"name": "r²SCAN supercell at one k-point, searched from several starting structures in PBEsol, corrected for its size, and set against HSE06's band edges", "program": "VASP 6.6.1, with our DFT code for the band edges and the permittivity, and pydefect 0.10.1 for the correction", "known_error": "Twenty-nine levels of Ti to Cu, nearly all in tetrahedral semiconductors, were 0.2 eV from measured ones on average, but both in gaps of over 3.5 eV were 0.8 too high; formation energies were 0.5 eV off for Schottky and Frenkel pairs, nearly all in halides, and a like calculation of neutral oxygen vacancies was 0.8 eV off."}, "notes": ["Charges from +2 to −2 were calculated, in a supercell of 72 atoms whose images lie 10.6 Å apart. There, at one mean-value k-point, away from Γ, VASP relaxed 27 defect structures with PBEsol, and then, with r²SCAN, the best at each charge that the defect held. A relaxation stops, often at its first step in the second functional, once it is predicted to gain under 4 meV more in the first or 8 meV in the second, and that gain is counted. One that runs out of steps may have up to 50 meV left. The size correction (after Kumagai and Oba) uses a static permittivity of 21 to 27 by axis.", "Where V has a partly filled d or f shell, its levels are less sure, since r²SCAN misplaces such a shell.", "Only the nearest neighbours are listed, so longer bonds may be left out. In such a compound of Bi and Mo, HSE06's gap may be too wide as well as too narrow, and the levels' depths err with it. The edges' error also passes into the formation energies of charged states, and of those with a shallow or localised carrier.", "The remaining notes are on the crystal's structure and ground state.", "With spin–orbit coupling a gap in r²SCAN is usually too narrow, so it needn't be nearer the real one than the gap without."], "caution": "Some of these results are doubtful; see the notes after them.", "values": {"host_band_gap_eV": 3.96, "stable_charges": [2, 1, 0], "transition_levels": [{"charges": "+2/+1", "above_valence_band_eV": 2.09, "below_conduction_band_eV": 1.87}, {"charges": "+1/0", "above_valence_band_eV": 2.34, "below_conduction_band_eV": 1.62}], "formation_energy_with_fermi_level_at_valence_band_top_eV": {"+2": -3.91, "+1": -1.83, "0": 0.51}, "formation_energy_with_fermi_level_in_mid_gap_eV": 0.04, "growth_for_these_energies": {"favours_the_defect": "most", "chemical_potentials_from_elements_at_0_K_eV": {"V": -3.76, "In": -1.82}, "in_equilibrium_with": ["solid Bi₂MoO₆ from the Materials Project", "solid MoO₂ from the Materials Project", "solid BiVO₄ from the Materials Project"]}, "unpaired_electrons": {"+2": 0, "+1": 1, "0": 2}, "capture_of_a_carrier": {"charge_before": 1, "captures": "hole", "zero_phonon_line_eV": 2.09, "relaxation_energy_eV": 1.06, "mean_phonon_energy_meV": 53, "huang_rhys_factor": null, "classical_barrier_to_nonradiative_capture_eV": 0.25, "emission_peak_if_radiative_eV": 1.03, "emission_width_at_300_K_eV": 0.63}}, "structure": {"cell": {"a": 17.058, "b": 11.62, "c": 5.37, "beta": 104.87}, "sites": [["Bi", "4e", 0, 0.1601, 0.25], ["Bi", "8f", 0.1563, 0.3822, 0.4352], ["In", "4e", 0, 0.5937, 0.25], ["Mo", "8f", 0.1683, 0.1276, 0.9274], ["O", "8f", 0.0516, 0.2921, 0.5255], ["O", "8f", 0.0854, 0.477, 0.0869], ["O", "8f", 0.0957, 0.0428, 0.7197], ["O", "8f", 0.1159, 0.2146, 0.118], ["O", "8f", 0.2163, 0.2126, 0.7381], ["O", "8f", 0.2466, 0.045, 0.1326]], "relaxed_in": "r²SCAN", "starting_structure": "a guess, made by putting other elements into another crystal's structure, and relaxing or resizing it with learned potentials"}, "ground_state": {"method": "r²SCAN", "program": "our DFT code", "energy_above_hull_meV_per_atom": 0, "magnetic_order": "none"}, "notes_on_the_results": {"notes": ["Aligned by the mean electrostatic potential, HSE06's valence-band top lies 0.49 eV below r²SCAN's, and its conduction-band bottom 0.29 eV above r²SCAN's, whose gap is 3.18 eV with the supercell's settings. These values leave out spin–orbit coupling, which narrows the ground state's gap by 0.15 eV. Unless it is said below, a deep level stays put while those edges move, so its depth changes by that edge's shift.", "At a charge of +2, it has 5 O at 1.72 to 2.21 Å, where In had 6 O at 2.13 to 2.32 Å (of which 1 O is now 2.91 Å away). At a charge of +1, with one unpaired electron and 85% of the atoms' spin on one V, it has 6 O at 1.89 to 2.24 Å, where In had 6 O at 2.13 to 2.32 Å. At a charge of 0, with two unpaired electrons and 93% of the atoms' spin on one V, it has 6 O at 2.01 to 2.22 Å, where In had 6 O at 2.13 to 2.32 Å.", "At a charge of +1 the defect can capture a hole from the valence-band top, which frees 2.09 eV. The atoms then move, by 7.0 amu^½ Å in mass-weighted distance, and give 1.06 eV to phonons, so the emission peaks at 1.03 eV. Of that relaxation, 0.40 eV is the correction for the cell's size, mostly for the ions' polarisation beyond it. The motion and its forces are only those within the cell. By the forces that set off that motion, the phonons' mean energy is 53 meV, and so the Huang–Rhys factor is 20. That makes the band 0.56 eV wide at half its height in the cold, and 0.63 eV at 300 K. The two states' parabolas cross 0.25 eV up, which is the classical barrier to capture without light. Any error in HSE06's gap passes into these energies. Stiff modes rule the phonons' mean energy, and far softer ones the atoms' motion, so that Huang–Rhys factor can't be trusted. This isn't the light of a transition within V's own d or f shells, which wasn't calculated. The hole is taken from its band's edge, though by this method it first traps itself in this crystal, by 0.35 eV, which would lower the zero-phonon line by as much. In our tests in GaN, this method's emission peaks were 0.15 to 0.9 eV too low.", "O₂ is taken as no richer than at 1000 K and 1 bar, and all else is at 0 K. With the Fermi level less than 1.96 eV above the valence-band top its energy is below zero, so it would form until it had pushed the Fermi level back.", "The remaining notes are on the crystal's structure and ground state.", "The ground state's band edges weren't searched for again with spin–orbit coupling, so its gap with that may be too wide.", "Without spin–orbit coupling, a wide gap in r²SCAN of an oxide of Bi is typically within about 10% of the measured edge of absorption."]}, "run_times": {"this_property": ["Our DFT code, r²SCAN single point (36 atoms, 24 k-points): 15 s on 4 vCPUs (AMD EPYC).", "Our DFT code, r²SCAN single point (36 atoms, 105 k-points): 13 s on 16 vCPUs (AMD EPYC).", "Our DFT code, HSE06 single point with band energies (36 atoms, 12 k-points, bands at 4 k-points): 4.5 min on 16 vCPUs (Intel Xeon).", "Our DFT code, r²SCAN single point with band energies (36 atoms, 45 k-points, bands at 4 k-points): 21 s on 16 vCPUs (Intel Xeon).", "Our DFT code, r²SCAN DFPT Γ-point phonons, permittivity and Born charges with their ground state (36 atoms, 24 k-points, further k-points of its own for the field's response): 4.0 min on 16 vCPUs (Intel Xeon).", "pydefect, finite-size charge corrections, 24 runs: 2 to 4 s each on 4 vCPUs, summing to 59 s.", "Its runs, timed or not, include those on the perfect crystal, and any on an element, but not those behind its hull of competing phases."]}}